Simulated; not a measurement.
{"formula": "NbSBr", "space_group": "F-43m", "property": "band gap", "method": {"name": "HSE06, without phonons or spin–orbit coupling", "program": "dft", "known_error": "In our one test on a magnet of a 4d or 5d metal HSE06's gap was about 2 eV wider than the measured one, and in 44 magnetic insulators of 3d metals it missed by 0.7 eV on average."}, "notes": ["The least direct gap is taken within one spin.", "HSE06's band edges were sought on its k-mesh, at points where the ground state's bands lie at or near their edges, and where its own levels pointed to a narrower gap. So a place that symmetry doesn't fix is usually taken from those bands, and is only rough.", "An atomic sphere holds only a third to three quarters of a 4d or 5d ion's spin.", "Coordinates of k are in the reciprocal axes of the conventional cell.", "The remaining notes are on the crystal's structure and ground state.", "r²SCAN can choose the wrong magnetic order, or give one to a crystal that really has none."], "caution": "The crystal's structure or ground state is in some doubt; see the notes after the results.", "structure": {"cell": {"a": 10.337}, "sites": [["Nb", "16e", 0.1005, 0.1005, 0.1005], ["S", "16e", 0.8711, 0.8711, 0.8711], ["Br", "16e", 0.3717, 0.3717, 0.3717]], "relaxed_in": "r²SCAN", "starting_structure": "a calculated one from the Materials Project"}, "values": {"band_gap_eV": 1.08, "gap_type": "between opposite spins", "valence_top_at": "near k = (0.8, 0.49, 0.12)", "conduction_bottom_at": "X", "least_direct_gap_eV": 1.38, "least_direct_gap_at": "X", "sizes_of_the_largest_moments_within_atomic_spheres_μB": {"Nb": 0.42}}, "ground_state": {"method": "r²SCAN", "program": "dft", "energy_above_hull_meV_per_atom": 14, "band_gap_eV": 0.49, "magnetic_order": "ferromagnetic", "kind_of_order_is_decided_in_this_method": false}, "notes_on_the_results": {"notes": ["The valence top is in the majority spin, and the conduction bottom in the other.", "The remaining notes are on the crystal's structure and ground state.", "The magnetic order is undecided, since the lowest states are too close to rank with confidence.", "A distortion to a lower symmetry strains the crystal by up to 2.2% and shifts atoms by up to 0.10 Å, which is averaged out in the structure that is given."]}, "run_times": {"this_property": ["HSE06 single point with band energies (12 atoms, 3×3×3 k-mesh, bands at 4 k-points, spin-polarised): 35 s on 16 vCPUs (Intel Xeon)."]}}